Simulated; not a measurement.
{"series": "The residual resistivity of ZrN (rock salt) with Cl on sites of N", "what_changes": "their number", "about": "These values are gathered from the members' own records, and the series may have further members that aren't given here. A pair of members is compared in the methods that have both. The methods disagree on it if two put it in opposite orders, each by more than any stated margin, and it's otherwise too close to tell if one is within that margin. Signs are counted likewise. A percentage is null where the mean size is within the margin. Agreement between methods doesn't show that they're right.", "quantities": [{"quantity": "the residual resistivity, in µΩ·cm", "methods_and_checks": ["The Kubo–Greenwood formula on plane-wave DFT in VASP, with our own extrapolation from an added scattering rate η to none, in three random supercells of about 200 sites, with their atoms at rest after relaxations by a learned potential and then PBEsol. The cells' scatter leaves a value unsure by several per cent or more, in all the methods alike, so close members' order is unsure. We didn't calculate whether a crystal would hold so much disorder. We compared about 680 of our results with about 3 defects for each 100 sites, in PBEsol, with the dilute limit by another method and program, which they needn't match exactly. In hosts with ample carriers, about 530 defects with no spin gave a median of 0.99 times that limit, with four fifths between 0.78 and 1.22 times, and all between 0.3 and 2.5. Another 70 weak scatterers, whose limit is under 5 µΩ·cm, gave 0.8 to 2.3 times, and 34 that were run with spin 0.2 to 1.9. In semimetals and other hosts with few carriers, 46 gave 0.1 to 3.3 times. That leaves out the cases that we call unresolved and ten whose guests lay in another place, and no larger amount was compared. The functionals share these errors, so their spread is no bound on them. This method narrowly passed its lab check on crystals. r²SCAN (or PBEsol, for three with moments) was off by a factor of 1.32 on average, where our limit for passing is 1.35, against the measured residual resistivities of 21 crystals with 2 to 26% of vacancies or solutes. It gave 0.6 to 1.3 times the measured value, but 3.5 times for one nitride whose perfect crystal is unstable. It put in the right order all ten pairs that differ only in amount, and whose measured values differ by over 20%. None had interstitials or exchanged atoms, and none was of NiAl, TiN, Ru, Mo, Rh or Ir."], "members": [{"member": "2.9 for each 100 of all its sites, which is 6% of its N sites", "r²SCAN": 17.6, "PBEsol": 16.7, "LDA": 16.7}, {"member": "5.8 for each 100 of all its sites, which is 12% of its N sites", "r²SCAN": 36.1, "PBEsol": 34.0, "LDA": 33.9}, {"member": "12.0 for each 100 of all its sites, which is 24% of its N sites", "r²SCAN": 83.4, "PBEsol": 77.0, "LDA": 76.7}], "agreement": {"margin": 2.0, "all methods": {"on_each_member's_sign": {"agree": 3, "disagree": 0}, "on_each_pair's_order": {"agree": 3, "disagree": 0}}, "PBEsol against r²SCAN": {"on_each_member's_sign": {"agree": 3, "disagree": 0}, "on_each_pair's_order": {"agree": 3, "disagree": 0}, "mean_difference": -3.13, "mean_absolute_difference_as_percent_of_the_mean_size": 6.9, "mean_absolute_difference_in_changes_between_members_as_percent_of_their_mean_size": 8.4}, "LDA against r²SCAN": {"on_each_member's_sign": {"agree": 3, "disagree": 0}, "on_each_pair's_order": {"agree": 3, "disagree": 0}, "mean_difference": -3.27, "mean_absolute_difference_as_percent_of_the_mean_size": 7.1, "mean_absolute_difference_in_changes_between_members_as_percent_of_their_mean_size": 8.8}}}]}